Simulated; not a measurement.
{"title": "Electromigration barriers: the Al adatom on Al3Y(10-10)", "crystal": {"formula": "Al3Y", "structure": "D019", "space group": "P6_3/mmc (194)", "r²SCAN conventional cell's edges in Å, and its angles": [6.299, 6.299, 4.569, 90.0, 90.0, 120.0]}, "face": "An ideal cut, bare and relaxed, with no search for a reconstruction or segregation. It has Al and Y outermost. Of this plane's 6 ideal cuts it's the lowest in r²SCAN, at the exact composition. Of the 5 densest lattice planes that were compared, this has the lowest r²SCAN surface energy, as the mean of a cut's two sides. Those cuts are all between whole layers. A face with only part of its top layer wasn't among them, and can be lower.", "method": "Plane-wave PAW DFT, in a periodic slab of 64 atoms, 8.9 Å thick, with its lowest layers held, about 15 Å of vacuum and a dipole correction, at the perfect crystal's lattice at 0 K, with no spin–orbit coupling or zero-point energy. The learned potential PET-MAD proposed the starting structures, and gives none of the values. Structures and vibrations are r²SCAN's, without spin, with 0.25 eV of Gaussian smearing and k-points about 0.25 Å⁻¹ apart. Energies are single points on an interpolated mesh that is twice as fine, extrapolated from 0.15 eV of smearing to none, each with a search for lower electronic and magnetic states at 0.28 Å⁻¹. PBEsol and RPBE take those structures, scaled to their own volumes of the crystal. The smooth cutoff's middle is 360 eV in r²SCAN and 360 eV in the others.", "lab_check": "This method missed its lab check. The main method differed from 11 measured barriers of a metal's own adatom, on faces of Al, Cu, Ir, Rh and W, by 22% on average (9 too high), and gave no value for 1 more. Our limit for passing is 20%. Vacancies, formation energies and compounds' faces are unchecked.", "our_tests": "In r²SCAN, on pure metals, larger slabs moved 47 defects' easiest barriers on average by 5% of their mean size (0.29 eV at most, and 8 by over 10%), their formation energies by 10% (0.22 eV, and 22), and 39 activation energies by 4% (0.28 eV, and 7). Denser k-points moved barriers and activation energies by under 1% on average, and δD's prefactor by up to twofold. Compounds' faces weren't tested so. A search can miss a lower form or route. ", "about": "As this defect travels it carries 1 Al atom with it. A migration barrier is the highest saddle of the lowest route found on which the defect advances without end, over the lowest form that has the same atoms, which needn't lie on that route. How much it carries depends on its number too, so the activation energy adds its formation energy, with atoms taken from or given to the bulk. That is an effective energy at 300 °C, with the chemical potentials that the bulk's single defects set at the exact composition. δD is its number per area in equilibrium, with its vibrations' entropy, times its diffusion coefficient and an atom's volume, on a terrace with no steps or thermal expansion. Neither δD nor the activation energy is given where it forms for under 0.15 eV in this slab, since a face with so cheap a defect wouldn't stay as it was cut. Rates are from classical harmonic transition-state theory, with the forms in equilibrium with each other, and are poor for barriers under about 0.15 eV. All methods use r²SCAN's vibrations of all the free atoms, in which any mode under 0.7 THz counts as that, but for a saddle's unstable one. Diffusion is that of a walk on the listed hops. A hop with no prefactor of its own takes that of r²SCAN's limiting one, and a form with no vibrations of its own takes the entropy of r²SCAN's lowest. The walk's count of parallel paths can be threefold off. The temperatures stand for a working chip, an accelerated test and the hottest step in making its wiring, at zero pressure. The current's force isn't calculated here. Lengths are in Å, volumes in Å³, charges in e and moments in μB. Directions have three indices. Bader charges are rough, and are left out where the program found their basins unstable.", "search": {"about": "The potential tried the extra atom's hops, alone and in exchange with a neighbour. The defect could have at most two further misplaced atoms or empty sites, within about 5 Å, and no deeper than 1.6 Å. That width left out its displaced neighbours. It sought no saddle over 7 eV. r²SCAN screened the likely hops by single points, and refined the lowest routes by climbing-image elastic bands. Where a route went out and back over one saddle, we then sought a path between that detour's ends, by elastic bands.", "on the potential": {"forms": 2, "elastic bands": 7}, "in r²SCAN": {"single points": 5, "relaxations": 2, "elastic bands": 4}}, "supercell": [[9.1376, -6.2992, 0.0], [9.1376, 6.2992, 0.0], [0.0, 0.0, 24.0]], "top layers of the clean face, in r²SCAN": {"Al": {"mean Bader charge": -0.43}, "Y": {"mean Bader charge": 1.43}}, "forms, with energies over each method's lowest": [{"form": 1, "energy, eV": {"r²SCAN": 0.0, "PBEsol": 0.0, "RPBE": 0.0}, "in r²SCAN": {"parts": [{"part": "Al adatom", "height over the top": 1.36, "straight beneath": "Al, 4.7 down", "neighbours": {"Al": "2 at 2.72, 2 at 2.74"}, "Bader charge": -0.04}], "structure": {"elements, in order": "Al24Y8Al25Y8", "positions": [[12.5642, -3.1496, 6.7379], [10.2798, -1.7808, 7.5282], [10.2798, -4.5184, 7.5282], [3.4266, 1.7808, 9.1087], [12.5642, -1.7808, 9.1087], [10.2798, -3.1496, 9.899], [7.9954, 3.1496, 6.7379], [14.8486, -1.7808, 7.5282], [5.711, 1.7808, 7.5282], [7.9954, 1.7808, 9.1087], [7.9954, 4.5184, 9.1087], [5.711, 3.1496, 9.899], [12.5642, 3.1496, 6.7379], [10.2798, 4.5184, 7.5282], [10.2798, 1.7808, 7.5282], [12.5642, 1.7808, 9.1087], [3.4266, -1.7808, 9.1087], [10.2798, 3.1496, 9.899], [7.9954, -3.1496, 6.7379], [5.711, -1.7808, 7.5282], [14.8486, 1.7808, 7.5282], [7.9954, -4.5184, 9.1087], [7.9954, -1.7808, 9.1087], [5.711, -3.1496, 9.899], [3.4266, 0.0, 6.5], [1.1422, 0.0, 10.1369], [7.9954, 0.0, 6.5], [5.711, 0.0, 10.1369], [12.5642, 0.0, 6.5], [10.2798, 0.0, 10.1369], [17.1331, 0.0, 6.5], [14.8486, 0.0, 10.1369], [3.4267, -0.0004, 12.0741], [10.2755, -4.9164, 12.9241], [10.2821, -1.3765, 12.9551], [12.5642, -1.3554, 14.5895], [3.4265, 1.3604, 14.4311], [1.1078, -0.0015, 15.3262], [8.0022, -0.0005, 12.2233], [5.7154, 1.3829, 12.924], [14.8464, -1.3765, 12.9551], [7.9826, 4.9117, 14.6097], [8.0074, 1.3869, 14.6101], [5.7456, -0.0015, 15.326], [12.5643, -0.0002, 12.1851], [10.2818, 1.3762, 12.9553], [10.2748, 4.914, 12.9226], [3.4266, -1.3669, 14.4241], [12.5642, 1.3565, 14.5893], [10.2767, -0.0002, 15.381], [17.1263, -0.0005, 12.2233], [14.8468, 1.3761, 12.9553], [5.7161, -1.3853, 12.9225], [8.0081, -1.3875, 14.6097], [7.9833, -4.9123, 14.6101], [14.8517, -0.0003, 15.3811], [3.4269, -0.0185, 16.7795], [12.5642, -3.1423, 11.9276], [10.3328, -3.1718, 15.4517], [7.9949, 3.1491, 11.9303], [5.658, 3.1273, 15.4515], [12.5643, 3.1407, 11.9255], [10.3331, 3.1721, 15.4529], [7.996, -3.1501, 11.9303], [5.6576, -3.1271, 15.4529]]}}}], "hops, with energies likewise": [{"hop": 1, "from form": 1, "to form": 1, "moves": ["Al goes 6.3 Å"], "saddle, eV": {"r²SCAN": 0.9, "PBEsol": 0.87, "RPBE": 0.77}, "r²SCAN Vineyard prefactor from form 1, THz": 1.9}, {"hop": 2, "from form": 1, "to form": 1, "moves": ["Al goes 4.57 Å"], "saddle, eV": {"r²SCAN": 1.37, "PBEsol": 1.31, "RPBE": 1.16}, "r²SCAN Vineyard prefactor from form 1, THz": 2.5}], "directions": {"along [001]": {"the hops in one period of r²SCAN's route, each in some orientation and sense": [2], "limiting hop": {"r²SCAN": 2, "PBEsol": 2, "RPBE": 2}, "migration barrier, eV": {"r²SCAN": 1.37, "PBEsol": 1.31, "RPBE": 1.16, "spread": "0.21 eV, or 16% of their mean size"}, "activation energy, with its formation, eV": {"r²SCAN": 1.56, "PBEsol": 1.61, "RPBE": 1.39, "spread": "0.22 eV, or 15% of their mean size"}, "rates": {"r²SCAN unstable mode, i THz": 2.5, "r²SCAN Vineyard prefactor from form 1, in the fixed cell, THz": 2.5, "modes too soft to be harmonic, which count as 0.7 THz, with a slightly unstable one negative": [0.3], "log10 of the passages over one such saddle each way, per second, over the number of defects in the lowest form": {"100 °C": {"r²SCAN": -6.2, "PBEsol": -5.3, "RPBE": -3.3, "spread": 2.9}, "300 °C": {"r²SCAN": 0.3, "PBEsol": 0.9, "RPBE": 2.2, "spread": 1.9}, "400 °C": {"r²SCAN": 2.1, "PBEsol": 2.6, "RPBE": 3.7, "spread": 1.6}}}, "log10 of the defect's own diffusion coefficient at 300 °C, in cm²/s": {"r²SCAN": -14.4, "PBEsol": -13.8, "RPBE": -12.5}, "log10 of δD, in cm³/s": {"100 °C": {"r²SCAN": -30.9, "PBEsol": -31.6, "RPBE": -28.6, "spread": 3.0}, "300 °C": {"r²SCAN": -23.5, "PBEsol": -24.0, "RPBE": -22.1, "spread": 1.9}, "400 °C": {"r²SCAN": -21.5, "PBEsol": -21.9, "RPBE": -20.2, "spread": 1.7}}, "limiting saddle, in r²SCAN": {"moving atoms": [{"element": "Al", "off the straight line": 1.22, "neighbours": {"Al": "1 at 2.55, 2 at 3.72", "Y": "1 at 3.05"}}], "structure": {"elements, in order": "Al24Y8Al25Y8", "positions": [[12.5642, -3.1496, 6.7379], [10.2798, -1.7808, 7.5282], [10.2798, -4.5184, 7.5282], [3.4266, 1.7808, 9.1087], [12.5642, -1.7808, 9.1087], [10.2798, -3.1496, 9.899], [7.9954, 3.1496, 6.7379], [14.8486, -1.7808, 7.5282], [5.711, 1.7808, 7.5282], [7.9954, 1.7808, 9.1087], [7.9954, 4.5184, 9.1087], [5.711, 3.1496, 9.899], [12.5642, 3.1496, 6.7379], [10.2798, 4.5184, 7.5282], [10.2798, 1.7808, 7.5282], [12.5642, 1.7808, 9.1087], [3.4266, -1.7808, 9.1087], [10.2798, 3.1496, 9.899], [7.9954, -3.1496, 6.7379], [5.711, -1.7808, 7.5282], [14.8486, 1.7808, 7.5282], [7.9954, -4.5184, 9.1087], [7.9954, -1.7808, 9.1087], [5.711, -3.1496, 9.899], [3.4266, 0.0, 6.5], [1.1422, 0.0, 10.1369], [7.9954, 0.0, 6.5], [5.711, 0.0, 10.1369], [12.5642, 0.0, 6.5], [10.2798, 0.0, 10.1369], [17.1331, 0.0, 6.5], [14.8486, 0.0, 10.1369], [3.4251, -0.023, 12.1896], [10.2864, -4.9329, 12.9479], [10.2898, -1.3895, 12.9382], [12.5684, -1.3471, 14.5832], [3.4369, 1.3286, 14.6118], [1.1373, -0.0123, 15.3606], [7.9969, -0.023, 12.1896], [5.711, 1.3693, 12.9123], [14.8487, -1.3664, 12.9365], [7.9914, 4.9522, 14.5832], [7.9852, 1.3286, 14.6119], [5.711, -0.1076, 15.2058], [12.5657, 0.0051, 12.1892], [10.2733, 1.3663, 12.948], [10.2699, 4.9097, 12.9382], [3.3924, -1.4146, 14.556], [12.5561, 1.3815, 14.5905], [10.2848, -0.0123, 15.3606], [17.1317, 0.0051, 12.1892], [14.8487, 1.4007, 12.9357], [5.711, -1.446, 12.8912], [8.0297, -1.4146, 14.556], [8.0037, -4.9177, 14.5905], [14.8487, 0.0259, 15.3563], [5.711, 0.943, 17.5254], [12.5683, -3.159, 11.9338], [10.3205, -3.1624, 15.4428], [7.9914, 3.1403, 11.9338], [5.711, 3.1672, 15.4313], [12.5402, 3.1351, 11.9089], [10.2393, 3.1368, 15.4428], [8.0194, -3.1642, 11.9089], [5.711, -3.149, 15.4563]]}}}, "across [001]": {"the hops in one period of r²SCAN's route, each in some orientation and sense": [1], "limiting hop": {"r²SCAN": 1, "PBEsol": 1, "RPBE": 1}, "migration barrier, eV": {"r²SCAN": 0.9, "PBEsol": 0.87, "RPBE": 0.77, "spread": "0.14 eV, or 16% of their mean size"}, "activation energy, with its formation, eV": {"r²SCAN": 1.09, "PBEsol": 1.17, "RPBE": 1.0, "spread": "0.18 eV, or 16% of their mean size"}, "rates": {"r²SCAN unstable mode, i THz": 2.3, "r²SCAN Vineyard prefactor from form 1, in the fixed cell, THz": 1.9, "modes too soft to be harmonic, which count as 0.7 THz, with a slightly unstable one negative": [0.3], "log10 of the passages over one such saddle each way, per second, over the number of defects in the lowest form": {"100 °C": {"r²SCAN": 0.1, "PBEsol": 0.6, "RPBE": 1.9, "spread": 1.8}, "300 °C": {"r²SCAN": 4.3, "PBEsol": 4.6, "RPBE": 5.5, "spread": 1.2}, "400 °C": {"r²SCAN": 5.5, "PBEsol": 5.8, "RPBE": 6.5, "spread": 1.0}}}, "log10 of the defect's own diffusion coefficient at 300 °C, in cm²/s": {"r²SCAN": -10.1, "PBEsol": -9.8, "RPBE": -8.9}, "log10 of δD, in cm³/s": {"100 °C": {"r²SCAN": -24.4, "PBEsol": -25.5, "RPBE": -23.1, "spread": 2.4}, "300 °C": {"r²SCAN": -19.2, "PBEsol": -20.0, "RPBE": -18.4, "spread": 1.6}, "400 °C": {"r²SCAN": -17.8, "PBEsol": -18.4, "RPBE": -17.1, "spread": 1.3}}, "limiting saddle, in r²SCAN": {"moving atoms": [{"element": "Al", "off the straight line": 0.22, "neighbours": {"Al": "2 at 2.90", "Y": "2 at 2.91"}, "moment": 0.38}], "structure": {"elements, in order": "Al24Y8Al25Y8", "positions": [[12.5642, -3.1496, 6.7379], [10.2798, -1.7808, 7.5282], [10.2798, -4.5184, 7.5282], [3.4266, 1.7808, 9.1087], [12.5642, -1.7808, 9.1087], [10.2798, -3.1496, 9.899], [7.9954, 3.1496, 6.7379], [14.8486, -1.7808, 7.5282], [5.711, 1.7808, 7.5282], [7.9954, 1.7808, 9.1087], [7.9954, 4.5184, 9.1087], [5.711, 3.1496, 9.899], [12.5642, 3.1496, 6.7379], [10.2798, 4.5184, 7.5282], [10.2798, 1.7808, 7.5282], [12.5642, 1.7808, 9.1087], [3.4266, -1.7808, 9.1087], [10.2798, 3.1496, 9.899], [7.9954, -3.1496, 6.7379], [5.711, -1.7808, 7.5282], [14.8486, 1.7808, 7.5282], [7.9954, -4.5184, 9.1087], [7.9954, -1.7808, 9.1087], [5.711, -3.1496, 9.899], [3.4266, 0.0, 6.5], [1.1422, 0.0, 10.1369], [7.9954, 0.0, 6.5], [5.711, 0.0, 10.1369], [12.5642, 0.0, 6.5], [10.2798, 0.0, 10.1369], [17.1331, 0.0, 6.5], [14.8486, 0.0, 10.1369], [3.4266, 0.0455, 12.1908], [10.2754, -4.8859, 12.9332], [10.2754, -1.4132, 12.9333], [12.5643, -1.4623, 14.6323], [3.4266, 1.4625, 14.6323], [1.1452, 0.0358, 15.3657], [7.9955, 0.0, 12.1674], [5.7155, 1.4134, 12.9332], [14.8531, -1.4132, 12.9332], [8.0397, 4.9631, 14.5557], [8.0397, 1.3362, 14.5557], [5.7081, 0.0358, 15.3657], [12.5642, -0.0453, 12.1908], [10.2978, 1.3447, 12.9348], [10.2978, 4.9547, 12.9348], [3.4266, -1.2919, 14.615], [12.5643, 1.2921, 14.615], [10.2828, -0.0356, 15.3657], [17.1331, 0.0001, 12.1674], [14.8307, 1.3446, 12.9348], [5.6931, -1.3445, 12.9348], [7.9511, -1.3361, 14.5558], [7.9511, -4.963, 14.5557], [14.8457, -0.0356, 15.3657], [3.4266, 3.1498, 16.9964], [12.5643, -3.1496, 11.8914], [10.0997, -3.1496, 15.4505], [8.0254, 3.1497, 11.9264], [5.8911, 3.1497, 15.4505], [12.5643, 3.1497, 11.954], [10.2986, 3.1497, 15.4031], [7.9655, -3.1495, 11.9265], [5.6922, -3.1495, 15.4031]]}}}}, "for reference, copper's adatom on (111), calculated alike": {"migration barrier, eV": {"r²SCAN": 0.05, "PBEsol": 0.05, "RPBE": 0.05}, "activation energy, with its formation, eV": {"r²SCAN": 0.94, "PBEsol": 0.99, "RPBE": 0.75}}, "doubts": ["Some of these results are doubtful; see the notes after them."], "notes_on_the_results": {"doubts": ["The search found other magnetic states, lower by up to 0.15 eV in r²SCAN, 0.03 eV in PBEsol and 0.07 eV in RPBE. Their energies are used, but their structures weren't relaxed again. r²SCAN tends to overstate metals' magnetism."]}, "run_times": ["r²SCAN relaxation of the crystal, and its stresses in each functional, in the DFT code (8 atoms): 59 s on 16 vCPUs (AMD EPYC).", "r²SCAN relaxation of the clean face in the DFT code (16 atoms): 8 s on 16 vCPUs (AMD EPYC).", "r²SCAN relaxation, 3 runs (64 to 65 atoms): 28 to 81 s each on 16 vCPUs (AMD EPYC, Intel Xeon).", "r²SCAN single point, with a search for lower electronic states, in the DFT code, 4 runs (64 to 65 atoms): 127 to 250 s each on 16 vCPUs (AMD EPYC, Intel Xeon).", "PBEsol single point, with a search for lower electronic states, in the DFT code, 5 runs (64 to 65 atoms): 58 to 180 s each on 16 vCPUs (AMD EPYC, Intel Xeon).", "RPBE single point, with a search for lower electronic states, in the DFT code, 5 runs (64 to 65 atoms): 75 to 218 s each on 16 vCPUs (AMD EPYC, Intel Xeon).", "r²SCAN vibrations in the DFT code, 2 runs (64 to 65 atoms): 300 to 1,710 s each on 16 vCPUs (Intel Xeon).", "search for forms and paths on a learned potential (65 atoms): 136 s on 16 vCPUs (Intel Xeon).", "r²SCAN single points on proposed structures in the DFT code (65 atoms): 86 s on 16 vCPUs (Intel Xeon).", "r²SCAN climbing-image elastic band in the DFT code, 3 runs (65 atoms): 274 to 796 s each on 16 vCPUs (Intel Xeon).", "r²SCAN single point, with a search for lower electronic states, in the DFT code, 2 runs (65 atoms): 16 to 22 s each on one H100.", "r²SCAN vibrations, for some of the atoms, in the DFT code, 4 runs (65 atoms): 807 to 1,407 s each on 16 vCPUs (Intel Xeon).", "r²SCAN climbing-image elastic band in the DFT code (65 atoms): 28 s on one H100.", "PBEsol single point, with a search for lower electronic states, in the DFT code (65 atoms): 19 s on one H100.", "RPBE single point, with a search for lower electronic states, in the DFT code (65 atoms): 17 s on one H100.", "r²SCAN vibrations in the DFT code (65 atoms): 41 s on one H100."]}